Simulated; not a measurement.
{"formula": "Si", "space_group": "C2/m", "property": "large polarons", "method": {"name": "r²SCAN, by Fröhlich's model and Feynman's solution of it, from the band masses, the Born charges and the vibrations at Γ", "program": "dft", "known_error": "In our tests on six simple semiconductors and halides, the electrons' coupling lay within 20% of the value that follows from measurements in five (listed by Devreese, arXiv:cond-mat/0004497) and was half of it in CuCl (whose measured phonon we took from memory), and holes, edges of d or f bands and compounds of Pb, Bi or Po weren't tested."}, "notes": ["Masses are in electron masses, at the polar phonons' energy from each band edge, and α is the Fröhlich coupling. The model leaves out short-range forces, which can trap a carrier whatever its α.", "Here k is in the reciprocal vectors of the cell that is given."], "caution": "Some of these results are doubtful; see the notes after them.", "values": {"electron_frohlich_coupling": 0.009, "electron_polaron_binding_meV": 0.31, "electron_polaron_mass_m_e": 0.29, "hole_frohlich_coupling": 0.006, "hole_polaron_binding_meV": 0.21, "hole_polaron_mass_m_e": 0.27, "mean_longitudinal_polar_phonon_meV": 33}, "structure": {"cell": {"a": 13.846, "b": 3.847, "c": 6.338, "beta": 96.8}, "sites": [["Si", "4i", 0.0556, 0, 0.3743], ["Si", "4i", 0.2128, 0, 0.5575], ["Si", "4i", 0.273, 0, 0.9146], ["Si", "4i", 0.441, 0, 0.8465]], "relaxed_in": "r²SCAN", "starting_structure": "a calculated one from the Alexandria database"}, "ground_state": {"method": "r²SCAN", "program": "dft", "energy_above_hull_meV_per_atom": 82, "magnetic_order": "none"}, "notes_on_the_results": {"notes": ["ε∞ is 11.95 and ε₀ is 12.0, and 1/ε∞ − 1/ε₀, as a mean over directions, is 0.000617. The longitudinal polar modes that screen most lie between 15 and 51 meV. One mean stands for them only roughly.", "Electrons, at the zone-boundary point k = (1, 0, −0.5): the conductivity mass is 0.29, and α uses ⟨√m⟩² = 0.40. Summed over the polar modes, α is 0.01, and with a mean phonon of 34 meV the length √(ħ/2mω) is 16.8 Å. The polaron is bound by 0.31 meV, and its mass is 0.29. With the band's anisotropy, the coupling adds to the polaron's mass, to first order, as α = 0.01 would in a round band. By direction and band, the masses run from about 0.15 to 2.5 or more, so one mass stands for them only roughly. Another valley at a point near k = (0.95, 0, −0.08), 0.14 eV further from the gap, is left out.", "Holes, at Γ: the conductivity mass is 0.27, and α uses ⟨√m⟩² = 0.27. Summed over the polar modes, α is 0.01, and with a mean phonon of 33 meV the length √(ħ/2mω) is 20.6 Å. The polaron is bound by 0.21 meV, and its mass is 0.27. With the band's anisotropy, the coupling adds to the polaron's mass, to first order, as α = 0.01 would in a round band.", "Each band within 0.12 eV of an edge is calculated out to 0.4 Å⁻¹ from it, and interpolated smoothly between the calculated directions. The conductivity mass is from the carriers' mean squared speed in those bands, by Boltzmann's weights. Their kT is set to two fifths of the phonons' energy, so that a parabolic band's current would be carried at that energy.", "For the coupling and the range of masses, a band is taken as a parabola in each direction, which understates α and the polaron's mass where it flattens further out. Where it doesn't reach the phonons' energy, the parabola is fitted where it comes nearest to that, and is rough. In the coupling, a split-off band counts by its Boltzmann factor at 300 K, or is left out if it's over 0.04 eV away and flat in some direction. A polaron's mass is the conductivity mass times the factor that Feynman's whole solution gives for the ellipsoid that best fits its band.", "With so narrow a calculated gap, ε∞ and a light band's mass can be far off, and the polarons' values with them.", "The remaining notes are on the crystal's structure and ground state.", "Another structure of this formula, a measured one (COD 4104917) in space group Fd-3m, lies 82 meV per atom below the crystal.", "In r²SCAN, a gap as narrow as this crystal's is often half the real one, or less."]}, "run_times": {"this_property": ["r²SCAN DFPT Γ-point phonons, permittivity and Born charges with their ground state (8 atoms, 240 k-points, further k-points of its own for the field's response): 51 s on 16 vCPUs (AMD EPYC).", "r²SCAN single point with band energies, 5 runs (8 atoms, 162 k-points): from 6 s (bands at 10 k-points) to 9 s (bands at 105 k-points) on 4 vCPUs (AMD EPYC), summing to 38 s.", "Together these used 16 vCPU-minutes."]}}